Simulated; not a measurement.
{"formula": "CaWON2", "space_group": "Pmc2_1", "property": "piezoelectric response", "method": {"name": "r²SCAN, from the Berry phases and stresses of strained cells, the Born charges and the vibrations at Γ, at 0 K", "program": "dft", "known_error": "In our tests of r²SCAN on three crystals like wurtzite, d₃₃ was 2 to 20% from the measured one, and a soft crystal's coefficients, or those whose electrons' and atoms' parts largely cancel, can be much further off."}, "notes": ["The values leave out spin–orbit coupling.", "The remaining notes are on the crystal's structure and ground state.", "The gap in r²SCAN is typically 20 to 30% too narrow, by our tests."], "caution": "Some of these results are doubtful; see the notes after them.", "values": {"largest_longitudinal_e_C_per_m2": null, "largest_longitudinal_d_pC_per_N": null, "largest_shear_d_pC_per_N": null, "size_of_hydrostatic_d_pC_per_N": null, "largest_longitudinal_g_mV_m_per_N": null, "largest_thickness_coupling_k2_percent": null, "largest_shear_thickness_coupling_k2_percent": null, "largest_clamped_film_e31f_C_per_m2": null, "largest_harvesting_figure_GPa": null, "e_C_per_m2": null, "d_pC_per_N": null}, "structure": {"cell": {"a": 3.626, "b": 6.101, "c": 5.801}, "sites": [["Ca", "2a", 0, 0.1614, 0], ["W", "2b", 0.5, 0.3154, 0.4797], ["O", "2b", 0.5, 0.1027, 0.7203], ["N", "2a", 0, 0.2299, 0.4074], ["N", "2b", 0.5, 0.431, 0.1347]], "relaxed_in": "r²SCAN", "starting_structure": "a calculated one from the Open Quantum Materials Database"}, "ground_state": {"method": "r²SCAN", "program": "dft", "energy_above_hull_meV_per_atom": 0, "magnetic_order": "none"}, "notes_on_the_results": {"notes": ["No reliable coefficients were found. A vibration at Γ is imaginary, at 53i cm⁻¹, so in r²SCAN the crystal would distort, unless zero-point motion or heat holds it. The response to a strain is given only at a minimum. That vibration's kinetic energy is 72% W and 11% Ca. Moving the atoms along the vibration at 53i cm⁻¹ would lower the space group to P2_1."]}, "run_times": {"this_property": ["r²SCAN DFPT Γ-point phonons, permittivity and Born charges with their ground state (10 atoms, 128 k-points, further k-points of its own for the field's response): 45 s on 16 vCPUs (Intel Xeon)."]}}